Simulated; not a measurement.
{"material": "amorphous SiO₂/largely crystalline HfO₂ with an oxide layer of 50% Ba and 50% Sc", "family": "dipole layers between amorphous silica and largely crystalline hafnia", "design": {"dopant": "Sc", "codopant": "Ba", "share": 50}, "added_cations_1e14_per_cm2": {"Ba": 3.63, "Sc": 3.63}, "method": "Learned potentials made this structure. NEP89 quenched the two films, and PET-MAD relaxed them, and then, with every mass set to 25 u, melted the middle of the stack at 5000 K, held it at 3200 K for 4.5 ps, cooled it to 1400 K in 9 ps and then to 100 K, and relaxed it. r²SCAN at 500 eV (PAW, Γ point, dipole correction) then relaxed it for up to 12 steps, towards 0.12 eV/Å. Atoms tagged 0 stayed where the potentials put them, and those tagged 2 moved as one body. The undoped stacks' and crystalline oxides' values were calculated beforehand in the DFT code, with the same PAW files. A threshold shift is the vacuum step of a blank, which is the same stack with a layer of HfO₂, less this stack's.", "check_against_measurements": "This method missed its check: for six elements, differences between mean shifts were 0.32 V off, where 0.25 was allowed and predicting no change gives 0.44. That supports a large change's direction, and not its size. The other quantities are unchecked. No measured shift was compared for Ba. Measured with Sc alone, in other stacks: −0.05 V for a whole film of its oxide, with fixed charge taken out (Adachi et al., ECS Transactions 11(4), 157, 2007).", "limits": "There is no silicon channel, gate metal or fixed charge, and the layer was put at the interface by hand. The potentials have no explicit long-range electrostatics. PET-MAD's energies favour large dipoles more than r²SCAN's do, so it probably exaggerates differences between layers. The slab's free faces can set its gap. The melt's height is fixed by an assumed volume for each oxide, which the added thickness mostly repeats.", "note": "This is one small glass. Its step scatters from glass to glass by 0.6 to 1.2 V, depending on the layer, so only the mean of many is a prediction. A state's shares are as the DFT code divides it among the atoms, and another division would give other shares.", "zero_of_the_shifts": "The blank only adds HfO₂ to HfO₂, which should shift nothing, yet its vacuum step lies 0.26 ± 0.05 V from that of the stack with no layer, for an unknown cause. So the zero of these shifts is unsure by about that much, and those from the blank were mostly more negative than the measured ones.", "threshold_shift_of_all_cells_V": {"mean": -0.88, "standard_error": 0.081, "cells": 128, "mean_from_the_stack_with_no_layer": -0.615}, "r2SCAN": {"vacuum_step_hafnia_less_silica_eV": 0.398, "slab_gap_eV": 3.592, "highest_filled_state_shares": {"O": 0.95, "Si": 0.0, "Hf": 0.04, "Sc": 0.0, "Ba": 0.0}, "lowest_empty_state_shares": {"O": 0.71, "Si": 0.22, "Hf": 0.0, "Sc": 0.02, "Ba": 0.05}, "threshold_shift_V": -2.259, "largest_force_left_eV_per_angstrom": 0.104, "dopants": {"Ba": {"effective_coordination_number": 5.38, "oxygen_bond_angstrom": 2.717, "share_of_its_oxygens_on_Si": 0.74, "share_of_its_oxygens_on_Hf": 0.35}, "Sc": {"effective_coordination_number": 5.4, "oxygen_bond_angstrom": 2.116, "share_of_its_oxygens_on_Si": 0.37, "share_of_its_oxygens_on_Hf": 0.63}}, "Si_O_Si_bridges": 42, "oxygens_on_one_Si": 12, "O_O_bonds": 0}, "structure_from_the_learned_potentials": {"cell_angstrom": [10.5, 10.5, 29.0], "elements": "O O O O Si O Si O O O O O Si O O Si Si Si O Si Si O O O Si O Si O O Si O O O Si O O O O O Si Si O O Si O O O O O Si Si O O O O O O Si Si O Si O O O Si Si O O Si O O Si O Hf Hf O O O O O O O O O O O O Hf O O Hf Hf O O O Hf Hf O O Hf O Hf Hf O Hf Hf Hf Hf O O Hf O Hf O O O O O O O O O O Hf O O O O Hf Hf Hf Hf O O O O Hf O Hf O O Hf O O Sc O Sc O O O Ba O O O Ba Sc O Sc O Ba O Ba", "tags": "010011110010000101000110111100010010000011101100100010111111000110101101212112222211122112221222111211121121112222121111211121222112122222212111111111111111111111", "positions_angstrom": [[7.958, 3.794, 7.626], [6.063, 8.284, 9.933], [5.118, 6.359, 5.326], [9.864, 5.05, 6.075], [2.858, 9.794, 9.532], [0.812, 2.901, 9.823], [4.159, 4.014, 13.349], [7.242, 9.318, 11.912], [9.252, 0.925, 7.777], [0.346, 1.408, 5.644], [4.234, 2.693, 14.208], [6.62, 9.999, 7.64], [1.799, 3.466, 8.588], [5.679, 4.941, 7.414], [5.818, 0.955, 5.467], [1.332, 8.278, 11.59], [1.825, 1.175, 6.322], [7.094, 7.901, 11.13], [1.164, 7.209, 6.533], [4.845, 2.131, 6.017], [5.746, 4.946, 5.782], [6.282, 3.576, 9.716], [6.336, 1.591, 11.699], [1.703, 10.051, 6.327], [0.97, 1.442, 10.57], [3.256, 7.148, 14.881], [6.791, 5.463, 13.028], [7.102, 4.088, 12.131], [5.318, 7.782, 7.655], [0.31, 5.913, 7.107], [3.46, 8.271, 5.981], [2.783, 4.885, 13.355], [8.858, 8.914, 8.806], [5.643, 9.071, 8.589], [2.718, 8.828, 10.836], [2.117, 8.838, 8.406], [7.311, 4.863, 5.317], [4.976, 3.59, 5.265], [1.847, 2.175, 7.61], [2.095, 8.552, 6.807], [9.552, 7.56, 9.425], [0.562, 9.257, 12.566], [7.876, 0.526, 10.038], [9.296, 1.217, 6.148], [8.042, 5.617, 13.966], [3.178, 3.944, 9.2], [4.357, 10.012, 8.907], [9.771, 6.56, 8.132], [8.393, 7.135, 10.511], [6.4, 3.652, 8.098], [5.002, 7.804, 6.055], [8.697, 2.614, 5.572], [0.401, 7.693, 10.332], [8.28, 0.032, 5.598], [10.41, 0.308, 10.011], [8.592, 0.82, 12.778], [2.367, 8.942, 17.652], [9.107, 0.03, 9.102], [7.564, 0.429, 11.633], [2.03, 7.01, 12.351], [6.719, 10.214, 6.002], [3.318, 1.574, 5.744], [5.481, 2.404, 7.528], [0.825, 1.649, 12.168], [9.576, 2.696, 16.571], [8.514, 4.124, 6.129], [2.362, 0.749, 10.002], [6.064, 8.851, 5.378], [6.072, 3.144, 11.262], [6.394, 6.74, 12.043], [1.253, 4.799, 7.839], [2.195, 6.41, 13.907], [6.3, 2.382, 21.911], [8.901, 9.478, 19.514], [7.764, 2.38, 23.304], [10.32, 1.794, 17.734], [10.217, 4.108, 20.018], [1.046, 5.883, 21.914], [1.047, 9.387, 21.911], [1.049, 2.386, 21.92], [9.022, 9.396, 21.713], [3.811, 7.636, 23.67], [5.036, 2.372, 18.242], [8.162, 2.964, 17.364], [4.85, 9.34, 18.099], [6.617, 4.128, 23.733], [3.774, 9.397, 21.714], [1.407, 0.334, 17.231], [3.055, 4.345, 16.165], [3.809, 4.134, 23.68], [5.187, 7.631, 22.204], [7.769, 5.879, 23.302], [4.99, 7.598, 20.022], [1.372, 7.635, 23.723], [9.025, 2.383, 21.721], [5.181, 0.633, 22.203], [6.288, 4.16, 18.294], [10.491, 4.034, 16.344], [3.206, 0.347, 16.148], [10.431, 0.636, 22.206], [4.913, 0.556, 20.045], [6.266, 7.604, 18.368], [3.522, 9.392, 19.648], [6.622, 7.63, 23.729], [3.597, 5.85, 19.64], [6.131, 0.459, 18.195], [7.769, 9.384, 23.3], [3.492, 2.296, 19.563], [7.72, 0.87, 19.372], [7.42, 9.3, 17.959], [2.519, 5.883, 23.3], [6.296, 9.382, 21.914], [2.518, 2.384, 23.308], [9.056, 4.134, 23.677], [2.474, 4.096, 19.457], [1.365, 0.632, 23.732], [2.402, 2.332, 17.597], [7.487, 5.922, 17.927], [2.403, 0.53, 19.368], [4.97, 5.791, 18.134], [9.056, 0.632, 23.678], [10.257, 6.122, 18.046], [10.356, 9.298, 18.067], [8.882, 5.814, 19.563], [6.614, 0.633, 23.729], [10.105, 0.644, 20.15], [3.807, 0.636, 23.676], [1.368, 4.136, 23.735], [10.434, 7.635, 22.201], [9.131, 2.382, 19.542], [1.002, 7.636, 18.584], [10.433, 4.132, 22.209], [7.788, 7.624, 19.772], [9.024, 5.885, 21.717], [9.061, 7.636, 23.67], [3.776, 5.88, 21.717], [2.518, 9.387, 23.298], [3.774, 2.388, 21.722], [5.181, 4.129, 22.208], [10.217, 7.672, 20.134], [6.298, 5.878, 21.918], [1.633, 4.324, 17.525], [2.438, 7.662, 20.01], [4.964, 4.177, 20.07], [10.478, 0.386, 13.628], [5.348, 5.128, 13.798], [4.6, 5.715, 16.058], [0.729, 6.199, 14.486], [0.594, 10.485, 15.451], [7.736, 4.026, 19.71], [10.438, 4.019, 13.453], [5.828, 0.924, 16.303], [5.722, 4.042, 16.315], [2.372, 6.177, 17.941], [6.958, 2.307, 14.658], [4.066, 2.297, 16.275], [5.484, 7.58, 16.347], [3.88, 8.931, 16.263], [4.601, 3.684, 11.767], [9.102, 6.965, 15.873], [9.47, 2.117, 15.052], [3.845, 5.976, 10.098]]}, "structure_after_r2SCAN": {"cell_angstrom": [10.5, 10.5, 29.0], "elements": "O O O O Si O Si O O O O O Si O O Si Si Si O Si Si O O O Si O Si O O Si O O O Si O O O O O Si Si O O Si O O O O O Si Si O O O O O O Si Si O Si O O O Si Si O O Si O O Si O Hf Hf O O O O O O O O O O O O Hf O O Hf Hf O O O Hf Hf O O Hf O Hf Hf O Hf Hf Hf Hf O O Hf O Hf O O O O O O O O O O Hf O O O O Hf Hf Hf Hf O O O O Hf O Hf O O Hf O O Sc O Sc O O O Ba O O O Ba Sc O Sc O Ba O Ba", "tags": "010011110010000101000110111100010010000011101100100010111111000110101101212112222211122112221222111211121121112222121111211121222112122222212111111111111111111111", "positions_angstrom": [[7.958, 3.794, 7.626], [6.057, 8.258, 9.913], [5.118, 6.359, 5.326], [9.864, 5.05, 6.075], [2.864, 9.785, 9.528], [0.799, 2.895, 9.797], [4.222, 3.887, 13.233], [7.21, 9.271, 11.892], [9.252, 0.925, 7.777], [0.346, 1.408, 5.644], [4.375, 2.486, 13.932], [6.62, 9.999, 7.64], [1.799, 3.466, 8.588], [5.679, 4.941, 7.414], [5.818, 0.955, 5.467], [1.344, 8.202, 11.529], [1.825, 1.175, 6.322], [7.08, 7.856, 11.111], [1.164, 7.209, 6.533], [4.845, 2.131, 6.017], [5.746, 4.946, 5.782], [6.358, 3.551, 9.692], [6.345, 1.523, 11.637], [1.703, 10.051, 6.327], [0.985, 1.432, 10.53], [3.446, 7.027, 14.66], [6.836, 5.4, 12.967], [7.158, 4.012, 12.087], [5.318, 7.782, 7.655], [0.31, 5.913, 7.107], [3.46, 8.271, 5.981], [2.862, 4.787, 13.16], [8.858, 8.914, 8.806], [5.643, 9.071, 8.589], [2.722, 8.826, 10.825], [2.117, 8.838, 8.406], [7.311, 4.863, 5.317], [4.976, 3.59, 5.265], [1.847, 2.175, 7.61], [2.095, 8.552, 6.807], [9.553, 7.554, 9.414], [0.512, 9.134, 12.474], [7.825, 0.471, 9.956], [9.296, 1.217, 6.148], [8.124, 5.643, 13.827], [3.184, 3.939, 9.177], [4.357, 10.012, 8.907], [9.771, 6.56, 8.132], [8.401, 7.124, 10.497], [6.4, 3.652, 8.098], [5.002, 7.804, 6.055], [8.697, 2.614, 5.572], [0.434, 7.625, 10.261], [8.28, 0.032, 5.598], [10.402, 0.31, 9.995], [8.676, 0.746, 12.591], [2.724, 8.672, 17.327], [9.107, 0.019, 9.089], [7.561, 0.363, 11.553], [2.074, 6.921, 12.234], [6.719, 10.214, 6.002], [3.318, 1.574, 5.744], [5.481, 2.404, 7.528], [0.917, 1.621, 12.118], [9.805, 2.361, 16.272], [8.514, 4.124, 6.129], [2.361, 0.747, 9.941], [6.064, 8.851, 5.378], [6.121, 3.083, 11.218], [6.373, 6.658, 11.966], [1.253, 4.799, 7.839], [2.318, 6.298, 13.775], [6.666, 2.033, 21.537], [9.244, 9.147, 19.149], [8.13, 2.031, 22.93], [10.528, 1.43, 17.404], [10.59, 3.75, 19.597], [1.412, 5.534, 21.54], [1.413, 9.038, 21.537], [1.415, 2.037, 21.546], [9.388, 9.046, 21.339], [4.177, 7.287, 23.296], [5.328, 2.029, 17.867], [8.35, 2.612, 16.981], [5.209, 9.026, 17.758], [6.983, 3.779, 23.359], [4.14, 9.048, 21.34], [1.695, 0.047, 16.96], [3.232, 4.04, 15.813], [4.175, 3.785, 23.306], [5.553, 7.282, 21.83], [8.135, 5.53, 22.928], [5.346, 7.298, 19.67], [1.738, 7.286, 23.349], [9.391, 2.034, 21.347], [5.547, 0.284, 21.829], [6.626, 3.835, 17.946], [10.746, 3.661, 16.041], [3.423, 0.111, 15.82], [10.797, 0.286, 21.832], [5.267, 0.23, 19.674], [6.613, 7.284, 18.027], [3.871, 9.078, 19.297], [6.988, 7.281, 23.355], [3.957, 5.548, 19.299], [6.453, 0.144, 17.828], [8.135, 9.035, 22.926], [3.818, 2.003, 19.224], [8.06, 0.513, 19.012], [7.788, 8.969, 17.546], [2.885, 5.534, 22.926], [6.662, 9.033, 21.54], [2.884, 2.035, 22.934], [9.423, 3.785, 23.303], [2.824, 3.838, 19.106], [1.731, 0.283, 23.358], [2.612, 2.062, 17.32], [7.869, 5.599, 17.572], [2.753, 0.221, 19.047], [5.373, 5.501, 17.855], [9.422, 0.283, 23.304], [10.712, 5.736, 17.672], [10.679, 8.926, 17.688], [9.267, 5.472, 19.179], [6.98, 0.284, 23.355], [10.466, 0.285, 19.77], [4.173, 0.286, 23.302], [1.734, 3.787, 23.361], [10.8, 7.286, 21.827], [9.453, 2.026, 19.23], [1.391, 7.309, 18.205], [10.799, 3.783, 21.835], [8.153, 7.305, 19.394], [9.39, 5.536, 21.343], [9.427, 7.287, 23.296], [4.142, 5.531, 21.343], [2.884, 9.038, 22.924], [4.14, 2.038, 21.348], [5.547, 3.78, 21.834], [10.585, 7.303, 19.742], [6.664, 5.529, 21.544], [1.86, 4.088, 17.243], [2.79, 7.329, 19.654], [5.309, 3.811, 19.698], [10.556, 0.322, 13.521], [5.394, 5.013, 13.702], [4.739, 5.483, 15.889], [0.885, 6.099, 14.422], [0.785, 10.244, 15.227], [8.097, 3.699, 19.35], [10.484, 3.974, 13.331], [6.053, 0.51, 15.924], [5.902, 3.774, 16.025], [2.826, 5.904, 17.524], [7.125, 2.126, 14.45], [4.239, 2.033, 15.97], [5.781, 7.277, 16.017], [4.245, 8.74, 15.92], [4.651, 3.647, 11.635], [9.289, 7.099, 15.661], [9.66, 1.83, 14.746], [3.867, 5.925, 10.261]]}, "run_times": ["melt and quench of 2 cells with the learned potential PET-MAD, 64 runs (162 atoms): 1,989 to 7,762 s each on 4 vCPUs (AMD EPYC, Intel Xeon).", "r²SCAN relaxation, 128 runs (162 atoms): 109 to 644 s each on 16 vCPUs (AMD EPYC, Intel Xeon).", "HSE06 single point, 4 runs (162 atoms): 524 to 730 s each on 16 vCPUs (AMD EPYC)."]}